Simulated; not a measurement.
{"formula": "Cs4Pu3O10", "space_group": "Amm2", "property": "effective masses", "method": {"name": "r²SCAN without spin–orbit coupling or phonons, as the bare bands' conductivity masses, averaged over each edge's carriers at 300 K", "program": "The DFT code and BoltzTraP2 26.3.1"}, "notes": ["A carrier's mass is the harmonic mean over directions.", "The distance to the next band is the least at one k-point, among the states within 0.1 eV of the edge.", "A density-of-states mass is that of one band with both spins which would hold as many carriers.", "The moments are held in their order, which a real crystal may have lost at 300 K. Another order, even of nearly the same energy, can halve or double a heavy mass.", "Values are capped at 50 mₑ. A heavier mass is only rough, and the interpolation's noise can make it far too light.", "In reality an actinide's 5f bands are much changed by spin–orbit coupling and by correlation, which are left out, so the figures for any edge that is made of them are only a rough guide.", "Coordinates of k are in the reciprocal axes of the conventional cell.", "The remaining notes are on the crystal's structure and ground state.", "A partly filled 5f shell has several states in r²SCAN, and a calculation can end in one that is up to 0.1 eV per atom above the lowest, with another gap and another ranking of the magnetic orders. An order of the 5f electrons can distort a crystal far more here than it really does: in our tests it strained a cubic one by 3.5%.", "r²SCAN puts the filled 5f levels of plutonium too high and the empty ones too low, so the real gap may be much wider than r²SCAN's, as it was by 1.5 to 2 eV in our tests of three dioxides.", "The ground state's band edges weren't searched for again with spin–orbit coupling, so its gap with that may be too wide. The ground state's two gaps alone don't show whether spin–orbit coupling has inverted the bands.", "With spin–orbit coupling a gap in r²SCAN is usually too narrow, unless the bands are inverted, so it needn't be nearer the real one than the gap without.", "r²SCAN can choose the wrong magnetic order, or give one to a crystal that really has none."], "caution": "Some of these results are doubtful; see the notes after them.", "structure": {"cell": {"a": 6.201, "b": 6.208, "c": 32.685}, "sites": [["Cs", "2a", 0, 0, 0], ["Cs", "2a", 0, 0, 0.1367], ["Cs", "2a", 0, 0, 0.2741], ["Cs", "2a", 0, 0, 0.4123], ["Cs", "2b", 0.5, 0, 0.4995], ["Cs", "2b", 0.5, 0, 0.6366], ["Cs", "2b", 0.5, 0, 0.7742], ["Cs", "2b", 0.5, 0, 0.9136], ["Pu", "2a", 0, 0, 0.5707], ["Pu", "2a", 0, 0, 0.7054], ["Pu", "2a", 0, 0, 0.8405], ["Pu", "2b", 0.5, 0, 0.069], ["Pu", "2b", 0.5, 0, 0.2049], ["Pu", "2b", 0.5, 0, 0.3411], ["O", "2a", 0, 0, 0.5134], ["O", "2a", 0, 0, 0.6297], ["O", "2a", 0, 0, 0.7823], ["O", "2a", 0, 0, 0.8975], ["O", "2b", 0.5, 0, 0.0076], ["O", "2b", 0.5, 0, 0.1425], ["O", "2b", 0.5, 0, 0.2793], ["O", "2b", 0.5, 0, 0.3998], ["O", "8f", 0.2355, 0.2359, 0.7063], ["O", "8f", 0.2653, 0.2342, 0.3423], ["O", "8f", 0.265, 0.236, 0.0691]], "relaxed_in": "r²SCAN", "starting_structure": "a guess, made by putting other elements into a known structure and scaling its cell"}, "values": {"electron_mass_mₑ": 7.8, "electron_masses_by_direction_mₑ": {"along b": 3.0, "along a": 21, "along c": "over 50"}, "electron_density_of_states_mass_mₑ": 4.9, "effective_density_of_conduction_states_at_300_K_per_cm3": 2.7e+20, "conduction_bottom_at": "zone-boundary point k = (0, 0.5, 0.5)", "distance_to_the_next_conduction_band_of_its_spin_eV": 0.0, "distance_to_the_conduction_bottom_of_the_other_spin_eV": 0.3, "hole_mass_mₑ": 5.5, "hole_masses_by_direction_mₑ": {"along a": 1.9, "along b": "over 50", "along c": "over 50"}, "hole_density_of_states_mass_mₑ": 4.1, "effective_density_of_valence_states_at_300_K_per_cm3": 2.1e+20, "valence_top_at": "zone-boundary point k = (0, 0.5, 0.5)", "distance_to_the_next_valence_band_of_its_spin_eV": 0.18, "distance_to_the_valence_top_of_the_other_spin_eV": 1.07}, "ground_state": {"method": "r²SCAN", "program": "dft", "energy_above_hull_meV_per_atom": 72, "magnetic_order": "ferromagnetic", "kind_of_order_is_decided_in_this_method": false}, "notes_on_the_results": {"notes": ["Spin–orbit coupling, which is left out, takes much of r²SCAN's gap, so the real masses may be far from these, and even several times lighter.", "Electrons, whose edge lies at the zone-boundary point k = (0, 0.5, 0.5): 2.99 mₑ along b, 20.8 along a and over 8100 along c, with a harmonic mean of 7.84. Their density-of-states mass, that of one band with both spins which would hold as many carriers as all their valleys do, is 4.86 mₑ. At the edge's own wavevector, the next band of its spin lies 0.06 eV higher. Among the states within 0.1 eV of the edge, that vertical distance falls to zero. The other spin's edge lies about 0.30 eV higher.", "Holes, whose edge lies at the zone-boundary point k = (0, 0.5, 0.5): 1.88 mₑ along a, 88 along b and over 100000 along c, with a harmonic mean of 5.52. Their density-of-states mass, that of one band with both spins which would hold as many carriers as all their valleys do, is 4.15 mₑ. At the edge's own wavevector, the next band of its spin lies 0.25 eV lower. Among the states within 0.1 eV of the edge, that vertical distance falls to about 0.18 eV. The other spin's edge lies about 1.07 eV lower.", "HSE06 puts the valence top near k = (0.25, 0, 0), so the holes' masses may differ from these.", "The gap of these bands, 0.34 eV, is well under HSE06's, 1.77, so their edges may be other states than the real ones, or have other shapes.", "The remaining notes are on the crystal's structure and ground state.", "The crystal's relaxation began in space group I4/mmm with 17 atoms in the primitive cell, and didn't keep that symmetry.", "The ground state's moments on plutonium are the spins alone, without the orbital moments that spin–orbit coupling brings. The real moments on plutonium, and their order, may be quite different, or they may vanish.", "The magnetic order is undecided, since an order that lay near or below parallel spins in rougher runs has no final run on this structure."], "on_the_method": {"known_error": "We have no test on magnets or on bands as narrow as its electrons' and holes', whose masses depend strongly on the functional, and whose real carriers often hop as small polarons."}}, "run_times": {"this_property": ["r²SCAN single point with band energies, 8 runs (34 atoms, 60 k-points, spin-polarised): from 3.2 min (bands at 61 k-points) to 18 min (bands at 160 k-points) on 16 vCPUs, summing to 70 min.", "BoltzTraP2, band interpolation and Boltzmann transport (34 atoms, 16 bands, 207 irreducible k-points): 4 s on 4 vCPUs (AMD EPYC).", "Together these used 19 vCPU-hours."]}}